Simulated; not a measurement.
{"formula": "Pd3Pt2In2", "space_group": "C2/m", "property": "relaxed structure and formation energy", "method": {"name": "r²SCAN", "program": "our DFT code", "known_error": "On alloys and other crystals with few anions or none in our tests, it missed measured formation enthalpies by 0.05 eV per atom and volumes by 1.5% on average. Its competing phases and elements may have used any of our builds. Put on one zero, their energies agreed within 0.13 meV per atom in nine of ten, but about one magnetic run in fifty ended in another state."}, "notes": ["A learned potential took the relaxation's first steps, and DFT finished it. No distortion of lower symmetry was looked for, except any that an order of spins or orbitals brings, so the crystal may be unstable against one.", "The values with spin–orbit coupling rest on a further run, with no atom moved. All the others leave it out. In our tests on six compounds, our DFT code and VASP differed by 0.01 eV per atom on average in the coupling's effect on the formation energy.", "The hull is built from a list of measured and predicted phases of these elements, in the same method. Most of those were relaxed by a learned potential and then loosely by DFT, which in a few left the potential's cell as it was.", "In our tests the cohesive energies of 22 transition metals missed by 0.4 eV per atom on average, and a compound carries its elements' errors in proportion.", "The states at the Fermi level are averaged over about 0.1 eV.", "A label such as Pd1 counts that element's sites, in the structure's order.", "The formation energy is relative to fcc Pd (ferromagnetic in r²SCAN, unlike the real metal; the moments lower that metal by about 10 meV per Pd atom), fcc Pt and tetragonal In.", "Our list of phases has no other structure of this formula, so none was compared."], "structure": {"cell": {"a": 8.851, "b": 4.019, "c": 6.525, "beta": 100.22}, "sites": [["Pd", "2a", 0, 0, 0], ["Pd", "4i", 0.2856, 0, 0.8513], ["Pt", "4i", 0.1389, 0, 0.4258], ["In", "4i", 0.4216, 0, 0.2702]], "relaxed_in": "r²SCAN", "before_relaxation": {"source": "a calculated one from the Alexandria database", "space_group": "C2/m", "cell": {"a": 8.994, "b": 4.039, "c": 6.552, "beta": 99.51}, "sites": [["Pd", "2a", 0, 0, 0], ["Pd", "4i", 0.2862, 0, 0.851], ["Pt", "4i", 0.1393, 0, 0.4272], ["In", "4i", 0.4217, 0, 0.2707]]}}, "values": {"formation_energy_eV_per_atom": -0.458, "energy_above_hull_meV_per_atom": 50, "cohesive_energy_eV_per_atom": 4.52, "band_gap_eV": 0.0, "states_at_fermi_level_per_eV_per_atom": 0.38, "unenhanced_sommerfeld_coefficient_mJ_per_K2_per_mol_of_atoms": 0.9, "density_g_per_cm3": 13.65, "volume_Å3_per_atom": 16.32, "magnetic_order": "none", "formation_energy_with_spin_orbit_eV_per_atom": -0.441, "band_gap_with_spin_orbit_eV": 0.0, "states_at_fermi_level_with_spin_orbit_per_eV_per_atom": 0.39, "dimensions_of_bonding": 3, "is_polar": false, "nearest_neighbours_Å": {"Pd–In": 2.74, "Pt–Pt": 2.8, "Pd–Pd": 2.82}, "neighbours": {"Pd1": "6 Pd (4 at 2.82 and 2 at 2.86 Å), 2 Pt at 2.83 Å and 4 In at 2.84 Å [cuboctahedron]", "Pd2": "4 In (2 at 2.74, 1 at 2.78 and 1 at 2.84 Å), 5 Pd (2 at 2.82, 1 at 2.86 and 2 at 2.94 Å) and 3 Pt (1 at 2.85 and 2 at 2.86 Å) [cuboctahedron]", "Pt": "3 Pt (1 at 2.80 and 2 at 2.86 Å), 4 Pd (1 at 2.83, 1 at 2.85 and 2 at 2.86 Å) and 5 In (2 at 2.84, 1 at 2.86 and 2 at 2.94 Å) [cuboctahedron]", "In": "6 Pd (2 at 2.74, 1 at 2.78 and 3 at 2.84 Å), 5 Pt (2 at 2.84, 1 at 2.86 and 2 at 2.94 Å) and 1 In at 3.07 Å [cuboctahedron]"}, "lowest_mixture_of_other_formulas": [{"formula": "Pd3In", "space_group": "I4/mmm", "share_of_atoms": 0.571, "formation_energy_eV_per_atom": -0.503, "structure_is_from": "the Materials Project"}, {"formula": "Pt3In2", "space_group": "P6_3/mmc", "share_of_atoms": 0.238, "formation_energy_eV_per_atom": -0.583, "structure_is_from": "the Materials Project"}, {"formula": "Pt3In", "space_group": "Pm-3m", "share_of_atoms": 0.191, "formation_energy_eV_per_atom": -0.433, "structure_is_from": "the Materials Project"}], "energy_above_that_mixture_meV_per_atom": 50}, "notes_on_the_results": {"notes": ["No lower state came from starting with parallel or opposed spins."]}, "run_times": {"relaxation_and_ground_state": ["The learned potential PET-MAD, first guess at the structure, which DFT may not use (7 atoms): 10 s on 4 vCPUs (AMD EPYC).", "Our DFT code, r²SCAN single point, 8 runs (7 atoms): from 10 s (100 k-points, spin-polarised) to 23 s (300 k-points, spin-polarised, light settings) on 4 vCPUs (AMD EPYC), summing to 2.1 min.", "Our DFT code, r²SCAN single point, 5 runs: from 9 s (7 atoms, 784 k-points) to 18 s (14 atoms, 180 k-points, spin-polarised, light settings) on 16 vCPUs (AMD EPYC), summing to 70 s.", "Our DFT code, r²SCAN relaxation, 2 runs (7 atoms): 9 s (360 k-points, 6 steps) and 21 s (784 k-points, 5 steps) on 16 vCPUs (AMD EPYC).", "Our DFT code, r²SCAN single point with band energies (7 atoms, 400 k-points, bands at 533 k-points): 13 s on 16 vCPUs (AMD EPYC).", "Our DFT code, r²SCAN single point with density of states (7 atoms, 192 k-points, 1,536-point k-mesh for the density of states): 10 s on 16 vCPUs (AMD EPYC).", "Our DFT code, r²SCAN+SOC single point with density of states (7 atoms, 192 k-points, 1,536-point k-mesh for the density of states): 33 s on 16 vCPUs (AMD EPYC).", "Together these used 51 vCPU-minutes."]}}